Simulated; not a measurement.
{"formula": "Sc5Mg2Ni2Pd", "space_group": "P4/mbm", "property": "orbital make-up of the electronic states", "method": {"name": "r²SCAN, with Löwdin's projections of the states", "program": "our DFT code", "known_error": "In our tests on 61 crystals, our DFT code and VASP agreed within 0.05 eV on a centre and 1 point on a share nine times in ten, but another choice of orbitals often changes a share by 10 to 60% of itself, and typically moves a centre by 0.1 eV, or by 0.3 for an early metal's d and 0.7 for a metal's p."}, "notes": ["Our DFT code projects the states on free atoms' orbitals, made orthogonal by Löwdin's method, and our own script averages over energy, so counts and shares are approximate.", "A shell's centre is the mean energy of the middle 80% of its filled states, over all its element's atoms, and its marks are the means around their 10% and 90% points. Its count includes its share of the bonds, so a formally empty shell has one too.", "Energies are from the Fermi level, and states are counted down to −12 eV, or −17 for Sc 3d. A shell may have gaps between its marks, so its centre is a mean and needn't be a level. Weight in a distant band can pull a mark far out, and the centre too.", "Densities of states are of both spins, and are converged to about 5%, except beside narrow peaks and in dips. Those at the Fermi level are averaged over about 0.1 eV, so beside a steep edge they take in its tail.", "The rest of the states lies in shells that aren't named, such as most elements' outer s, or in no orbital, as between the atoms. Most metals' empty p shells aren't projected on, so their neighbours' counts and shares take in part of that weight.", "The d shell of Sc is wide enough to take in part of the neighbours' states, so its weight in the filled states and at the Fermi level can be too high."], "structure": {"cell": {"a": 10.929, "c": 3.292}, "sites": [["Sc", "2c", 0, 0.5, 0.5], ["Sc", "8j", 0.0695, 0.2016, 0.5], ["Mg", "4g", 0.1747, 0.6747, 0], ["Ni", "4g", 0.3686, 0.8686, 0], ["Pd", "2a", 0, 0, 0]], "relaxed_in": "r²SCAN", "starting_structure": "a calculated one from the Alexandria database"}, "values": {"filled_shells": {"Sc 3d": {"electrons_per_atom": 1.9, "centre_eV": -1.66, "lower_mark_eV": -3.6, "upper_mark_eV": -0.2}, "Ni 3d": {"electrons_per_atom": 8.9, "centre_eV": -2.28, "lower_mark_eV": -2.8, "upper_mark_eV": -1.6}, "Pd 4d": {"electrons_per_atom": 9.3, "centre_eV": -3.67, "lower_mark_eV": -4.2, "upper_mark_eV": -2.8}}, "states_at_the_fermi_level_per_eV_per_atom": 0.64, "mean_states_per_eV_per_atom_in_ranges_from_the_fermi_level": {"−1.5 to 0 eV": 0.62, "−0.3 to 0 eV": 0.6, "0 to 0.3 eV": 0.65, "0 to 1.5 eV": 0.9}, "shares_at_the_fermi_level_percent": {"Sc 3d": 63, "Ni 3d": 6, "Pd 4d": 1, "the rest": 29}, "states_at_the_fermi_level_per_eV_per_atom_of_its_element": {"Sc 3d": 0.81, "Ni 3d": 0.2, "Pd 4d": 0.095}}, "ground_state": {"method": "r²SCAN", "program": "our DFT code", "energy_above_hull_meV_per_atom": 4, "magnetic_order": "none"}, "notes_on_the_results": {"notes": ["Within 1.5 eV of the Fermi level the density of states, per eV and atom and averaged over about 0.1 eV, is highest (1.32) at +1.30 eV. Within 1.5 eV of the Fermi level it is lowest (0.44) at −1.15 eV."]}, "run_times": {"this_property": ["Our DFT code, r²SCAN single point with density of states (20 atoms, 176 k-points, 720-point k-mesh for the density of states): 59 s on 16 vCPUs (AMD EPYC)."]}}